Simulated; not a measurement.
{"formula": "NbIr", "space_group": "P4/mmm", "property": "the elastic constants, and the bulk, shear and Young's moduli", "method": {"name": "small strains, starting from the crystal as relaxed in rVV10", "program": "VASP 6.6.1", "run_in": "rVV10", "as_run": ["VASP strained the relaxed crystal, in rVV10."], "in_general": "The cell is strained slightly along each independent direction, its atoms are relaxed, and the elastic constants are read from the stresses, in the ground state's own method and magnetic order. The moduli are Hill's means for a dense polycrystal at 0 K. They say how a perfect crystal gives at first, and nothing of when it yields or breaks. Our DFT code, VASP or ABINIT gives the forces and stresses, and our own scripts fit the constants to them. Outside our DFT code they also relax the atoms, and they correct VASP's stress for its cutoff."}, "notes": ["VASP strained the relaxed crystal, in rVV10."], "structure": {"cell": {"a": 2.902, "c": 3.919}, "sites": [["Nb", "1a", 0, 0, 0], ["Ir", "1d", 0.5, 0.5, 0.5]], "relaxed_in": "rVV10", "starting_structure": "a measured one from the Crystallography Open Database"}, "values": {"bulk_modulus_in_GPa": 249, "shear_modulus_in_GPa": 103, "Young's_modulus_in_GPa": 271}, "notes_on_the_results": {"notes": ["Elastic constants in GPa (atoms relaxed under strains of about 2%, x along a and y in the plane of a and b): C₁₁ = 416, C₁₂ = 131, C₁₃ = 183, C₃₃ = 417, C₄₄ = 129, C₆₆ = 47.0.", "A polycrystal, by Hill's mean: bulk modulus 249 GPa, shear modulus 103 GPa, Young's modulus 271 GPa, Poisson's ratio 0.32."]}, "run_times": {"this_calculation": ["The learned potential PET-OMat, finite-difference Hessian to precondition DFT's relaxation, 4 runs (2 atoms): 1 s each on 4 vCPUs (Intel Xeon), summing to 4 s.", "VASP, rVV10 relaxation in a fixed cell for the elastic constants, 4 runs (2 atoms, 16,464 k-points, 1 step): 4.3 to 23 min each on 16 vCPUs, summing to 56 min.", "Together these used 15 vCPU-hours."]}}